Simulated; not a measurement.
{"material": "amorphous SiO₂/largely crystalline HfO₂ with an oxide layer of 75% P and 25% Y", "family": "dipole layers between amorphous silica and largely crystalline hafnia", "design": {"dopant": "P", "codopant": "Y", "share": 25}, "added_cations_1e14_per_cm2": {"P": 5.44, "Y": 1.81}, "method": "Learned potentials made this structure. NEP89 quenched the two films, and PET-MAD relaxed them, and then, with every mass set to 25 u, melted the middle of the stack at 5000 K, held it at 3200 K for 4.5 ps, cooled it to 1400 K in 9 ps and then to 100 K, and relaxed it. r²SCAN at 500 eV (PAW, Γ point, dipole correction) then relaxed it for up to 12 steps, towards 0.12 eV/Å. Atoms tagged 0 stayed where the potentials put them, and those tagged 2 moved as one body. The undoped stacks' and crystalline oxides' values were calculated beforehand in the DFT code, with the same PAW files. A threshold shift is the vacuum step of a blank, which is the same stack with a layer of HfO₂, less this stack's. Each film's order is measured by the strongest Bragg peak of its outermost 12 cations, which is 1 in a perfect crystal. With only that many atoms, even a glass has a sizeable peak by chance. They are mostly atoms that are held during the melt, so either film can be less ordered nearer the layer. A cell counts only if a chain of bonds to oxygen joins the silica to the hafnia. By our own rule, a bond is within 1.25 times the sum of two covalent radii, or 3.1 Å for Ag, Cd, Hg, Tl, Pb, Bi and Po. This test wasn't applied to the blank's cells, or to those of the check against measurements. In trials with P alone, no chain of bonds joined the silica to the hafnia in 3 of 16 cells. The shift of such a cell is that of two separate faces with the oxide between them, and not of a bonded gate stack.", "check_against_measurements": "This method missed its check: for six elements, differences between mean shifts were 0.32 V off, where 0.25 was allowed and predicting no change gives 0.44. That supports a large change's direction, and not its size. The other quantities are unchecked. No measured shift was compared for P. Measured with Y alone, in other stacks: −0.14 V for 0.1 nm of its oxide, and −0.22 V for 0.7 nm (Zheng et al., IEEE Transactions on Electron Devices, 2022).", "limits": "There is no silicon channel, gate metal or fixed charge, and the layer was put at the interface by hand. The potentials have no explicit long-range electrostatics. PET-MAD's energies favour large dipoles more than r²SCAN's do, so it probably exaggerates differences between layers. The slab's free faces can set its gap. The melt's height is fixed by an assumed volume for each oxide, which the added thickness mostly repeats.", "zero_of_the_shifts": "The blank only adds HfO₂ to HfO₂, which should shift nothing, yet its vacuum step lies 0.26 ± 0.05 V from that of the stack with no layer, for an unknown cause. So the zero of these shifts is unsure by about that much, and those from the blank were mostly more negative than the measured ones.", "threshold_shift_of_all_cells_V": {"mean": -0.42, "standard_error": 0.111, "cells": 114, "mean_from_the_stack_with_no_layer": -0.139}, "r2SCAN": {"vacuum_step_hafnia_less_silica_eV": -0.239, "slab_gap_eV": 4.181, "highest_filled_state_shares": {"O": 0.96, "Si": 0.0, "Hf": 0.04, "P": 0.0, "Y": 0.0}, "lowest_empty_state_shares": {"O": 0.46, "Si": 0.0, "Hf": 0.54, "P": 0.0, "Y": 0.0}, "threshold_shift_V": -0.308, "largest_force_left_eV_per_angstrom": 1.352, "dopants": {"P": {"effective_coordination_number": 3.91, "oxygen_bond_angstrom": 1.533, "share_of_its_oxygens_on_Si": 0.05, "share_of_its_oxygens_on_Hf": 0.64}, "Y": {"effective_coordination_number": 5.62, "oxygen_bond_angstrom": 2.296, "share_of_its_oxygens_on_Si": 0.25, "share_of_its_oxygens_on_Hf": 0.42}}, "strongest_Bragg_peak_of_the_outermost": {"Hf": 1.0, "Si": 0.59}, "fewest_bonds_to_cut_to_part_the_films": 7, "Si_O_Si_bridges": 46, "oxygens_on_one_Si": 4, "O_O_bonds": 0}, "structure_from_the_learned_potentials": {"cell_angstrom": [10.5, 10.5, 30.0], "elements": "O O Si Si O O O O O Si O O O Si Si Si O O Si O Si O O Si O Si O Si O O O O O O O Si Si O Si O Si Si Si O O O Si Si O Si O O O O Si O O Si O O O O O O Si O O O O O Si O Hf O O O O Hf Hf Hf O O O O O Hf O Hf O Hf O O O O Hf Hf O O Hf O O O Hf Hf Hf O O O O Hf O O Hf O O Hf Hf O O O O O O O O Hf O Hf O O O O Hf O O O Hf Hf O Hf O O Hf O O P O P O P Y P O O O O O O O O Y P O P O O O O O O", "tags": "01011100010100111110101100111011011000000010000101000001101110110101001122121222111121212111222212121112122211222112112212211112111212212221121211111111111111111111111111", "positions_angstrom": [[4.548, 9.423, 6.204], [9.818, 3.458, 9.297], [1.286, 8.733, 8.813], [0.585, 2.516, 9.688], [3.812, 1.518, 13.568], [3.848, 1.482, 10.939], [8.358, 1.677, 8.374], [8.595, 7.397, 7.668], [8.01, 4.345, 7.48], [4.565, 6.444, 10.233], [7.079, 8.586, 5.715], [0.368, 1.433, 10.889], [4.397, 6.359, 8.591], [4.321, 5.8, 7.095], [5.562, 8.587, 12.198], [3.284, 10.447, 13.425], [8.847, 8.627, 9.935], [4.929, 7.916, 10.813], [8.844, 5.821, 11.575], [0.946, 1.65, 8.356], [9.353, 7.318, 9.09], [2.76, 8.645, 8.126], [5.977, 1.475, 9.609], [4.235, 2.378, 12.26], [8.089, 6.135, 5.488], [7.242, 4.876, 6.135], [7.028, 9.294, 11.805], [4.512, 2.169, 9.611], [4.455, 9.723, 12.587], [6.336, 0.711, 5.232], [5.78, 7.611, 13.445], [5.683, 5.516, 10.984], [6.229, 2.314, 7.272], [1.023, 5.955, 18.862], [5.374, 4.965, 13.647], [0.662, 1.818, 6.746], [0.393, 9.435, 6.138], [3.767, 2.085, 8.206], [6.037, 2.273, 5.674], [2.039, 2.406, 6.17], [8.977, 3.139, 7.943], [6.831, 1.205, 8.272], [0.682, 10.424, 11.383], [0.237, 0.528, 5.84], [6.647, 10.227, 7.651], [4.456, 2.57, 5.533], [3.451, 2.866, 6.789], [8.545, 8.785, 11.527], [1.895, 8.942, 5.697], [2.985, 4.276, 10.76], [9.952, 2.892, 6.661], [6.951, 3.549, 5.163], [3.434, 4.455, 7.071], [9.718, 8.455, 5.545], [8.378, 7.651, 6.08], [4.284, 3.752, 9.9], [1.684, 3.611, 10.115], [3.227, 8.516, 6.552], [9.824, 9.731, 12.044], [7.755, 4.782, 12.168], [1.761, 10.395, 12.628], [3.613, 6.975, 6.224], [3.223, 3.66, 12.258], [2.818, 9.816, 14.793], [6.135, 9.835, 6.154], [8.875, 6.023, 9.963], [0.512, 7.299, 8.99], [8.664, 7.312, 12.214], [0.296, 9.447, 7.752], [5.799, 5.492, 6.528], [6.123, 4.593, 12.26], [1.326, 9.533, 10.206], [1.498, 0.14, 23.308], [5.332, 8.894, 22.828], [7.047, 7.143, 21.177], [0.129, 0.144, 24.78], [1.005, 2.559, 18.366], [9.335, 1.89, 24.408], [1.497, 7.14, 23.306], [9.335, 8.888, 24.41], [9.2, 4.677, 19.055], [4.021, 9.903, 19.907], [9.44, 9.964, 15.114], [3.574, 6.925, 15.211], [5.378, 7.143, 24.787], [2.054, 5.479, 20.384], [8.189, 0.14, 24.836], [9.342, 2.984, 17.993], [2.609, 1.89, 23.024], [7.869, 5.435, 20.283], [1.305, 3.796, 21.19], [4.952, 4.854, 16.469], [0.13, 7.143, 24.781], [8.189, 3.641, 24.835], [4.082, 8.889, 24.412], [6.746, 7.14, 23.313], [6.481, 5.286, 18.988], [0.082, 5.396, 22.823], [10.414, 7.345, 18.07], [7.857, 1.89, 23.024], [1.4, 7.808, 16.335], [9.131, 9.992, 20.606], [5.022, 4.105, 18.411], [1.497, 3.64, 23.307], [0.299, 8.89, 20.731], [8.189, 7.139, 24.837], [5.378, 0.142, 24.785], [7.858, 5.391, 23.024], [1.514, 7.24, 21.22], [0.901, 1.965, 20.544], [7.86, 8.89, 23.024], [5.378, 3.642, 24.787], [4.081, 5.39, 24.413], [9.478, 6.406, 16.553], [9.493, 2.074, 19.911], [4.082, 1.889, 24.414], [3.134, 9.447, 18.275], [3.736, 4.996, 19.544], [0.083, 8.894, 22.824], [5.331, 5.395, 22.829], [7.466, 2.505, 18.366], [0.129, 3.642, 24.779], [2.937, 3.641, 24.835], [1.302, 0.091, 21.196], [9.126, 3.935, 16.2], [4.398, 1.118, 20.843], [1.634, 2.475, 15.921], [6.747, 0.139, 23.313], [6.585, 0.226, 21.066], [2.842, 1.931, 20.14], [5.425, 2.357, 19.751], [2.937, 0.14, 24.835], [5.614, 6.406, 15.08], [0.082, 1.895, 22.822], [2.611, 8.89, 23.02], [9.275, 7.535, 19.789], [9.334, 5.39, 24.409], [6.746, 3.641, 23.313], [5.331, 1.896, 22.829], [7.488, 1.962, 20.255], [7.322, 3.697, 21.187], [2.936, 7.14, 24.834], [7.538, 8.907, 20.43], [2.61, 5.39, 23.022], [7.332, 10.206, 16.517], [8.957, 10.218, 16.534], [3.434, 7.488, 17.667], [2.674, 6.884, 16.466], [1.546, 4.784, 13.883], [8.896, 5.328, 15.671], [3.148, 4.034, 15.294], [2.103, 2.111, 17.322], [3.093, 5.885, 10.752], [1.229, 8.802, 18.921], [9.391, 1.067, 17.04], [7.471, 5.612, 15.323], [6.772, 8.948, 18.603], [9.641, 5.387, 14.291], [2.288, 0.6, 17.52], [4.927, 9.867, 17.198], [0.83, 9.061, 14.502], [6.278, 9.193, 17.165], [9.39, 9.074, 17.427], [0.447, 5.68, 13.453], [2.198, 5.454, 16.615], [3.452, 2.857, 17.461], [6.283, 7.914, 16.366], [0.746, 7.156, 13.501], [5.746, 2.975, 12.14], [10.366, 5.315, 12.033]]}, "structure_after_r2SCAN": {"cell_angstrom": [10.5, 10.5, 30.0], "elements": "O O Si Si O O O O O Si O O O Si Si Si O O Si O Si O O Si O Si O Si O O O O O O O Si Si O Si O Si Si Si O O O Si Si O Si O O O O Si O O Si O O O O O O Si O O O O O Si O Hf O O O O Hf Hf Hf O O O O O Hf O Hf O Hf O O O O Hf Hf O O Hf O O O Hf Hf Hf O O O O Hf O O Hf O O Hf Hf O O O O O O O O Hf O Hf O O O O Hf O O O Hf Hf O Hf O O Hf O O P O P O P Y P O O O O O O O O Y P O P O O O O O O", "tags": "01011100010100111110101100111011011000000010000101000001101110110101001122121222111121212111222212121112122211222112112212211112111212212221121211111111111111111111111111", "positions_angstrom": [[4.548, 9.423, 6.204], [9.829, 3.48, 9.279], [1.286, 8.733, 8.813], [0.6, 2.547, 9.679], [3.87, 1.541, 13.548], [3.86, 1.547, 10.944], [8.358, 1.677, 8.374], [8.595, 7.397, 7.668], [8.01, 4.345, 7.48], [4.566, 6.494, 10.218], [7.079, 8.586, 5.715], [0.383, 1.482, 10.873], [4.397, 6.359, 8.591], [4.321, 5.8, 7.095], [5.546, 8.725, 12.044], [3.265, 10.506, 13.399], [8.85, 8.686, 9.862], [4.905, 8.001, 10.7], [8.828, 5.96, 11.602], [0.946, 1.65, 8.356], [9.357, 7.345, 9.087], [2.76, 8.645, 8.126], [5.978, 1.502, 9.602], [4.261, 2.429, 12.27], [8.089, 6.135, 5.488], [7.242, 4.876, 6.135], [6.983, 9.462, 11.615], [4.517, 2.205, 9.607], [4.404, 9.771, 12.525], [6.336, 0.711, 5.232], [5.88, 7.747, 13.247], [5.702, 5.588, 10.963], [6.229, 2.314, 7.272], [1.376, 6.446, 18.669], [5.422, 5.126, 13.634], [0.662, 1.818, 6.746], [0.393, 9.435, 6.138], [3.767, 2.085, 8.206], [6.037, 2.273, 5.674], [2.039, 2.406, 6.17], [8.977, 3.139, 7.943], [6.831, 1.205, 8.272], [0.681, 10.47, 11.368], [0.237, 0.528, 5.84], [6.647, 10.227, 7.651], [4.456, 2.57, 5.533], [3.451, 2.866, 6.789], [8.504, 8.917, 11.433], [1.895, 8.942, 5.697], [2.999, 4.313, 10.756], [9.952, 2.892, 6.661], [6.951, 3.549, 5.163], [3.434, 4.455, 7.071], [9.718, 8.455, 5.545], [8.378, 7.651, 6.08], [4.3, 3.788, 9.892], [1.702, 3.644, 10.103], [3.227, 8.516, 6.552], [9.775, 9.837, 11.958], [7.78, 4.87, 12.168], [1.76, 10.496, 12.599], [3.613, 6.975, 6.224], [3.238, 3.716, 12.27], [2.789, 9.902, 14.783], [6.135, 9.835, 6.154], [8.879, 6.073, 9.984], [0.512, 7.299, 8.99], [8.574, 7.464, 12.165], [0.296, 9.447, 7.752], [5.799, 5.492, 6.528], [6.149, 4.695, 12.258], [1.32, 9.567, 10.187], [1.764, 0.722, 23.003], [5.598, 9.476, 22.524], [7.312, 7.699, 20.879], [0.395, 0.726, 24.476], [1.316, 3.071, 18.053], [9.6, 2.472, 24.104], [1.763, 7.722, 23.002], [9.6, 9.47, 24.106], [9.469, 5.432, 18.634], [4.261, 10.425, 19.575], [9.664, 10.663, 14.726], [3.758, 7.124, 15.032], [5.644, 7.725, 24.482], [2.417, 6.054, 20.208], [8.455, 0.722, 24.532], [9.653, 3.607, 17.686], [2.875, 2.472, 22.72], [8.116, 6.0, 20.0], [1.62, 4.358, 20.901], [5.307, 5.265, 16.305], [0.396, 7.725, 24.477], [8.455, 4.223, 24.531], [4.348, 9.471, 24.107], [7.012, 7.722, 23.008], [6.712, 5.79, 18.764], [0.348, 5.978, 22.519], [10.595, 7.666, 17.921], [8.123, 2.472, 22.72], [1.493, 7.825, 16.143], [9.395, 10.657, 20.216], [5.291, 4.536, 18.217], [1.763, 4.222, 23.003], [0.59, 9.493, 20.405], [8.455, 7.721, 24.533], [5.644, 0.724, 24.481], [8.124, 5.973, 22.719], [1.801, 7.85, 20.933], [1.246, 2.55, 20.205], [8.126, 9.472, 22.72], [5.644, 4.224, 24.482], [4.347, 5.972, 24.108], [9.228, 6.999, 16.581], [9.825, 2.813, 19.615], [4.348, 2.471, 24.109], [3.392, 9.912, 17.948], [4.057, 5.492, 19.36], [0.349, 9.476, 22.52], [5.597, 5.977, 22.525], [7.799, 3.167, 18.099], [0.395, 4.224, 24.475], [3.203, 4.223, 24.531], [1.584, 0.679, 20.882], [9.578, 4.598, 15.852], [4.696, 1.616, 20.536], [1.973, 2.916, 15.623], [7.013, 0.721, 23.009], [6.861, 0.771, 20.78], [3.193, 2.519, 19.838], [5.784, 2.819, 19.458], [3.203, 0.722, 24.531], [5.865, 6.736, 14.975], [0.348, 2.477, 22.518], [2.877, 9.472, 22.716], [9.556, 8.15, 19.601], [9.6, 5.972, 24.105], [7.012, 4.223, 23.008], [5.597, 2.478, 22.524], [7.852, 2.494, 19.973], [7.637, 4.237, 20.886], [3.202, 7.722, 24.53], [7.828, 9.485, 20.174], [2.875, 5.972, 22.718], [7.643, 10.616, 16.223], [9.269, 10.768, 16.186], [3.645, 7.934, 17.39], [2.892, 7.123, 16.32], [1.712, 5.298, 13.784], [9.13, 5.98, 15.481], [3.464, 4.48, 14.997], [2.423, 2.583, 17.028], [3.107, 5.921, 10.75], [1.494, 9.274, 18.611], [9.601, 1.588, 16.83], [7.786, 6.02, 14.867], [7.125, 9.399, 18.318], [10.114, 6.623, 14.39], [2.541, 1.074, 17.271], [5.242, 10.309, 16.923], [0.768, 9.196, 14.498], [6.592, 9.626, 16.893], [9.902, 9.551, 16.866], [0.706, 6.247, 13.266], [2.607, 5.667, 16.596], [3.796, 3.261, 17.193], [6.546, 8.335, 16.099], [1.169, 7.64, 12.888], [5.753, 3.077, 12.167], [10.347, 5.558, 12.132]]}, "notes_on_the_results": {"note": "This is one small cell. Its step scatters from cell to cell by 0.6 to 1.2 V, depending on the layer, so only the mean of many is a prediction. A state's shares are as the DFT code divides it among the atoms, and another division would give other shares. In 26 of the 114 cells in the mean, cutting 3 bonds or fewer would part the two films. The other 88 have a mean shift of −0.44 ± 0.13 V."}, "run_times": ["melt and quench of 2 cells with the learned potential PET-MAD, 64 runs (170 atoms): 2,610 to 5,539 s each on 4 vCPUs (AMD EPYC, Intel Xeon).", "r²SCAN relaxation, 128 runs (170 atoms): 126 to 662 s each on 16 vCPUs (AMD EPYC, Intel Xeon).", "HSE06 single point, 3 runs (170 atoms): 481 to 887 s each on 16 vCPUs (AMD EPYC, Intel Xeon)."]}